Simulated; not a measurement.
{"formula": "La3CoWO6S3", "space_group": "P6_3/m", "property": "point defect", "of": {"defect": "F on O's site"}, "method": {"name": "HSE06 supercell at one k-point, with the atoms held where r²SCAN left them after a search in PBEsol, and corrected for its size", "program": "VASP 6.6.1, with our DFT code for the band gap and the permittivities, our DFT code for the step to the valence-band top, and pydefect 0.10.1 for the correction", "known_error": "Twenty donors' levels were 0.13 eV from measured ones on average, but the eight deeper than 0.1 eV were 0.3 off and the worst 1.2. Any check of this hybrid's levels against measurement, here or in the notes, used r²SCAN's step from the supercell's highest filled level to the valence-band top. None was repeated with the hybrid's own step, which is used here. That step is calculated in our DFT code, and is taken to be the same in VASP."}, "notes": ["Charges from +1 to −1 were calculated, in a supercell of 84 atoms whose images lie 10.9 Å apart. There, at one mean-value k-point, away from Γ, VASP relaxed nine defect structures with PBEsol, and then, with r²SCAN, the best at each charge that the defect held. A relaxation stops, often at its first step in the second functional, once it is predicted to gain under 4 meV more in the first or 8 meV in the second, and that gain is counted. One that runs out of steps may have up to 50 meV left. The size correction (after Kumagai and Oba) uses a static permittivity of 22 to 25 by axis.", "Only the nearest neighbours are listed, so longer bonds may be left out. The host's Co may turn high-spin beside a defect, which wasn't sought, so lower states may have been missed.", "HSE06 may make the gap of a non-magnetic compound of Co far too wide, as it does pyrite's by over 1 eV, so levels may lie nearer one edge or both than is given.", "The remaining notes are on the crystal's structure and ground state.", "The gap in r²SCAN is typically 20 to 30% too narrow, by our tests."], "caution": "Some of these results are doubtful; see the notes after them.", "values": {"host_band_gap_eV": 1.98, "stable_charges": [1, 0], "further_charges_may_be_stable": true, "transition_levels": [{"charges": "+1/0", "above_valence_band_eV": 1.14, "below_conduction_band_eV": 0.83}]}, "structure": {"cell": {"a": 9.385, "c": 5.539}, "sites": [["La", "6h", 0.4055, 0.09, 0.25], ["Co", "2b", 0, 0, 0], ["W", "2c", "1/3", "2/3", 0.25], ["O", "12i", 0.1626, 0.5265, 0.0259], ["S", "6h", 0.0441, 0.8318, 0.25]], "relaxed_in": "r²SCAN", "starting_structure": "a calculated one from the Alexandria database"}, "ground_state": {"method": "r²SCAN", "program": "our DFT code", "energy_above_hull_meV_per_atom": 0, "magnetic_order": "none"}, "notes_on_the_results": {"notes": ["VASP then ran HSE06 on two of the defect's structures and on the perfect cell, with the atoms held. Those are the states that were stable in r²SCAN or might become so, and the hybrid hasn't tested any other charge. The valence-band top is the perfect cell's highest level, moved by HSE06's own step from its k-point to the true top, and the gap of 2.0 eV is HSE06's by our DFT code. These values leave out spin–orbit coupling, which hardly changes the ground state's gap. The step from the perfect cell's highest filled level to the valence-band top is 0.11 eV, by two HSE06 runs in our DFT code on r²SCAN's structures: the perfect supercell at its one k-point, and the crystal's own cell on a k-mesh. Having only one k-point shifts that level, usually downwards through the exact exchange, and counting the step from it cancels that error.", "As the Fermi level rises through the gap, the defect's charge goes from +1 to 0. (+1/0) lies 1.14 eV above the valence-band top and 0.83 eV below the conduction-band bottom. No negative state was found to be stable in the gap (but no starting structure put a second electron into the first one's distortion).", "Counting from the valence-band top, the study from r²SCAN's energies, in the same gap, has (+1/0) at 1.54 eV. That study's energy at a charge of 0 isn't plain r²SCAN's, whose self-interaction tends to spread a carrier. The trapped electron's energy is taken from its orbital, as calculated in the same structure without that carrier. Not all of that study's levels are settled.", "At a charge of +1, it has 1 W at 2.21 Å, 3 O at 2.45 to 2.56 Å and 3 La at 2.49 to 2.70 Å, where O had 1 W at 1.93 Å, 3 La at 2.45 to 2.70 Å and 3 O at 2.48 to 2.56 Å. At a charge of 0, with one unpaired electron and 65% of the atoms' spin on one Co, it has 1 W at 2.22 Å, 3 O at 2.46 to 2.56 Å and 3 La at 2.50 to 2.69 Å, where O had 1 W at 1.93 Å, 3 La at 2.45 to 2.70 Å and 3 O at 2.48 to 2.56 Å.", "At a charge of 0, HSE06 leaves a force of 0.8 eV/Å, net of any in the perfect cell, on an atom, so that state might gain up to some tenths of an eV by relaxing. With self-interaction taken out, the study in r²SCAN traps an electron 0.44 eV from the conduction-band bottom, at a charge of 0. Methods can differ by half an eV or more on such a carrier, even on one structure.", "At a charge of −1 the extra electrons spread widely from each of the search's usual starting structures that settled in PBEsol, whose conduction band lies too low. A DX centre isn't ruled out."]}, "run_times": {"this_property": ["Our DFT code, HSE06 single point with band energies (28 atoms, 45 k-points, bands at 3 k-points): 6.4 min on 16 vCPUs (AMD EPYC).", "Our DFT code, r²SCAN single point with band energies (28 atoms, 54 k-points, bands at 4 k-points): 25 s on 4 vCPUs (AMD EPYC).", "Our DFT code, r²SCAN DFPT Γ-point phonons, permittivity and Born charges with their ground state (28 atoms, 96 k-points, further k-points of its own for the field's response): 2.5 min on 16 vCPUs (AMD EPYC).", "pydefect, finite-size charge corrections, 17 runs: 2 to 4 s each on 4 vCPUs, summing to 43 s.", "Our DFT code, HSE06 single point of the perfect supercell for the step to the valence-band top (84 atoms, 1 k-point): 2.3 min on 16 vCPUs (Intel Xeon).", "Our DFT code, HSE06 single point with band edges for the step to the valence-band top (28 atoms, 45 k-points): 31 s on 16 vCPUs (Intel Xeon).", "Its runs, timed or not, include those on the perfect crystal, and the semilocal search for the defect's structures."]}}